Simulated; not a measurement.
{"formula": "InAlVF6", "space_group": "P312", "property": "surface energy and band edges", "of": {"face": "(1 1 -2 0)", "termination": "F, with F at 0.30 Å and F at 0.45 Å beneath it as cut"}, "method": {"name": "r²SCAN+U (U = 1 eV on V) on a slab, with HSE06 for the band edges that are marked so", "program": "dft", "known_error": "Magnets with a gap are untested, and on ten faces of other crystals ionisation energies were on average 0.8 eV too low in r²SCAN and 0.4 eV off in HSE06, and up to 1.7 and 1.1 too low. No slab in those tests had a U."}, "notes": ["The slab was started in the crystal's magnetic order, and no other was tried at the face.", "The moments are sizes, for each element's outermost atoms, however deep those lie. Each is within a sphere whose radius is about 0.4 of its atom's shortest bond, so a change in that bond at the face changes the value by that alone.", "The cut breaks 3.7 Al–F (1.82 Å), 3.7 In–F (2.76 Å) and 3.7 V–F (2.09 Å) bonds per nm², for the two new faces together.", "With a U, the d or f electrons at a face may have several states, and no other was sought.", "The slab is bare and stoichiometric. A learned potential (PET-OMat) chose its cut and starting positions, from which r²SCAN+U relaxed it, with its middle held. A reconstruction may have been missed.", "The remaining notes are on the crystal's structure and ground state.", "In our tests on five chlorides and bromides, the gap in r²SCAN with a U was up to 1.5 eV too narrow. We have tested no fluoride, whose gap may be several eV too narrow.", "r²SCAN+U can choose the wrong magnetic order, or give one to a crystal that really has none."], "caution": "The crystal's structure or ground state is in some doubt; see the notes after the results.", "values": {"surface_energy_J_per_m2": 0.53, "ionisation_energy_eV": 4.67, "electron_affinity_eV": 2.43, "ionisation_energy_hse06_eV": 5.31, "electron_affinity_hse06_eV": 2.07, "gap_at_face_eV": 2.25, "tensile_surface_stress_averaged_over_directions_N_per_m": 0.1, "outer_atoms_move_out_from_slab_middle_A": {"F": -0.21}, "moment_within_spheres_of_topmost_atoms_μB": {"V": 2.18}, "their_moment_within_spheres_in_the_crystal_μB": {"V": 2.29}}, "structure": {"cell": {"a": 5.258, "c": 5.931}, "sites": [["In", "1a", 0, 0, 0], ["Al", "1d", "1/3", "2/3", 0.5], ["V", "1f", "2/3", "1/3", 0.5], ["F", "6l", 0.0386, 0.3905, 0.3278]], "relaxed_in": "r²SCAN+U (U = 1 eV on V)", "starting_structure": "a calculated one from the Alexandria database", "slab": {"atoms": 54, "thickness_A": 15.8, "surface_cell": {"a": 5.93, "b": 9.11, "gamma": 90.0}}}, "ground_state": {"method": "r²SCAN+U", "program": "dft", "energy_above_hull_meV_per_atom": 60, "magnetic_order": "ferromagnetic", "kind_of_order_is_decided_in_this_method": false}, "notes_on_the_results": {"notes": ["Another cut of this face gives 0.58 J/m².", "The remaining notes are on the crystal's structure and ground state.", "The magnetic order is undecided, since the lowest states are too close to rank with confidence.", "The gap depends on the order: in r²SCAN+U and on the same k-points, another state, with opposed spins and no net moment, has a gap that is 0.06 eV wider."]}, "run_times": {"this_property": ["The learned potential PET-OMat, first guess at the structure, which DFT may not use (9 atoms): 7 s on 4 vCPUs (Intel Xeon).", "The learned potential PET-OMat, screening and relaxations of candidate slabs, 3 runs (at most 96 atoms): from 85 s (1 face) to 4.5 min (13 faces) on 16 vCPUs (Intel Xeon), summing to 7.4 min.", "r²SCAN+U relaxation in a fixed cell, 10 runs (spin-polarised, cell with vacuum): from 35 s (36 atoms, 8 k-points, 5 steps) to 8.8 min (108 atoms, 4 k-points, 17 steps) on 16 vCPUs, summing to 27 min.", "r²SCAN+U single point, 15 runs (spin-polarised): from 14 s (18 atoms, 60 k-points) to 2.6 min (108 atoms, 6 k-points, cell with vacuum) on 16 vCPUs, summing to 13 min.", "r²SCAN+U single point, 2 runs (9 atoms, spin-polarised): 26 s (114 k-points) and 28 s (120 k-points) on 4 vCPUs (Intel Xeon).", "r²SCAN+U single point with band energies, 5 runs (spin-polarised, cell with vacuum): from 83 s (54 atoms, 12 k-points, bands at 18 k-points) to 9.3 min (108 atoms, 6 k-points, bands at 12 k-points) on 16 vCPUs, summing to 19 min.", "r²SCAN+U single point with band energies (9 atoms, 4×4×4 k-mesh, bands at 1 k-point, spin-polarised): 18 s on 4 vCPUs (Intel Xeon).", "HSE06 single point with band energies (9 atoms, 4×4×4 k-mesh, bands at 2 k-points, spin-polarised): 34 s on 16 vCPUs (AMD EPYC).", "HSE06 single point, 4 runs (spin-polarised, cell with vacuum): from 1.8 min (36 atoms, 6 k-points) to 2.8 min (72 atoms, 2 k-points) on 16 vCPUs, summing to 9.0 min.", "Together these used 20 vCPU-hours.", "These runs were for 5 cuts of its faces together."]}}